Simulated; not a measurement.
{"formula": "Bi4MgTe7", "space_group": "P-3m1", "property": "spin–orbit splittings at the band edges", "method": {"name": "r²SCAN with spin–orbit coupling", "program": "dft", "known_error": "In our tests on 11 semiconductors with no atom heavier than tellurium, r²SCAN's split-off energies were typically 5% under the measured ones (in Carrier and Wei, arXiv:cond-mat/0403409), while its gaps are usually too narrow, and its spin splittings have had only one test against measurement (Sakano et al., arXiv:1205.3005)."}, "notes": ["The bands, and so the gap, were made self-consistent with spin–orbit coupling, with no atom moved.", "The crystal has an inversion, which with time reversal keeps every level twofold, so no band's spins are split.", "The remaining notes are on the crystal's structure and ground state.", "The ground state's two gaps alone don't show whether spin–orbit coupling has inverted the bands.", "Without spin–orbit coupling, the gap in r²SCAN+rVV10 of a compound of Pb, Bi or Po can be far wider than the real one, as it is in PbTe and Bi₂Te₃.", "With spin–orbit coupling a gap in r²SCAN+rVV10 is usually too narrow, unless the bands are inverted, so it needn't be nearer the real one than the gap without."], "caution": "Some of these results are doubtful; see the notes after them.", "values": {"r²SCAN_gap_without_the_coupling_eV": 0.85, "r²SCAN_gap_with_the_coupling_eV": 0.06, "valence_top_at": "A", "conduction_bottom_at": "A", "valence_spin_splitting_meV": 0, "valence_spin_splitting_coefficient_α_eV_Å": 0, "conduction_spin_splitting_meV": 0, "conduction_spin_splitting_coefficient_α_eV_Å": 0}, "structure": {"cell": {"a": 4.366, "c": 24.413}, "sites": [["Bi", "2d", "1/3", "2/3", 0.152], ["Bi", "2d", "1/3", "2/3", 0.416], ["Mg", "1a", 0, 0, 0], ["Te", "1b", 0, 0, 0.5], ["Te", "2c", 0, 0, 0.2219], ["Te", "2d", "1/3", "2/3", 0.6547], ["Te", "2d", "1/3", "2/3", 0.9342]], "relaxed_in": "r²SCAN+rVV10", "starting_structure": "a calculated one, made by putting other elements into a structure from the Materials Project or the Crystallography Open Database and relaxing it with the learned potential PET-OMat"}, "ground_state": {"method": "r²SCAN+rVV10", "program": "dft", "energy_above_hull_meV_per_atom": 4, "magnetic_order": "none"}, "notes_on_the_results": {"notes": ["In so narrow a gap the coupling may have inverted the bands, which this calculation doesn't check.", "Without the coupling, neither edge is a threefold level that lies clear of the other bands, so no split-off energy is given."]}, "run_times": {"this_property": ["r²SCAN single point, 2 runs (12 atoms): 6 s (27 k-points) and 50 s (144 k-points) on 4 vCPUs (AMD EPYC).", "r²SCAN single point with band energies, 2 runs (12 atoms, 98 k-points): 11 s (bands at 3 k-points) and 15 s (bands at 38 k-points) on 4 vCPUs (Intel Xeon 6975P-C).", "r²SCAN+SOC single point with band energies (12 atoms, 36 k-points, with a search for the band edges over many further k-points): 23 s on 16 vCPUs (AMD EPYC).", "Together these used 12 vCPU-minutes."]}}